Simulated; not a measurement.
{"formula": "LaAgTiO4", "space_group": "P4/nmm", "property": "dielectric response", "method": {"name": "r²SCAN perturbation theory, at 0 K", "program": "dft", "known_error": "In our tests against measurements, in r²SCAN, electronic permittivities over 5, in transition metals' compounds, were typically 16% too high (12 crystals), and static ones from 20 to 40 were 16% off (20, mostly measured at room temperature)."}, "notes": ["The indices and the reflectance, at normal incidence, hold well below the gap and above the vibrations, and the polarisability is by Clausius and Mossotti's relation. A single permittivity is a mean over directions, and the single index and the reflectance follow from the mean electronic permittivity. The principal indices are listed lowest first, and the birefringence is their spread.", "Tensors have x along a and y in the plane of a and b, and a Born tensor is that of the atom at its site's listed position, with a row for each direction of the field. An element's sites are numbered in the structure's order.", "The listed frequencies are harmonic, at Γ and transverse, with each degenerate set given once. Stability away from Γ wasn't calculated.", "The remaining notes are on the crystal's structure and ground state.", "r²SCAN puts Cu's and Ag's filled d levels too high, so such a compound's gap is typically 0.8 to 1.5 eV too narrow, and can close."], "structure": {"origin_choice": 2, "cell": {"a": 3.717, "c": 13.532}, "sites": [["Ag", "2c", 0.25, 0.25, 0.0759], ["La", "2c", 0.25, 0.25, 0.3923], ["Ti", "2c", 0.25, 0.25, 0.7739], ["O", "2c", 0.25, 0.25, 0.5692], ["O", "2c", 0.25, 0.25, 0.9046], ["O", "4f", 0.75, 0.25, 0.2649]], "relaxed_in": "r²SCAN", "starting_structure": "a measured one from the Crystallography Open Database"}, "values": {"static_permittivity": 31.1, "electronic_permittivity": 5.27, "ionic_permittivity": 25.8, "refractive_index": 2.3, "principal_refractive_indices": [2.284, 2.284, 2.318], "birefringence": 0.033, "reflectance_below_the_gap": 0.155, "electronic_polarisability_Å3_per_formula_unit": 13.1, "static_permittivity_tensor": [[38.4, 0, 0], [0, 38.4, 0], [0, 0, 16.4]], "electronic_permittivity_tensor": [[5.22, 0, 0], [0, 5.22, 0], [0, 0, 5.37]], "born_charges_e": [{"site": "Ag", "mean": 1.44, "tensor": [[1.4, 0, 0], [0, 1.4, 0], [0, 0, 1.51]]}, {"site": "La", "mean": 4.14, "tensor": [[3.85, 0, 0], [0, 3.85, 0], [0, 0, 4.74]]}, {"site": "Ti", "mean": 5.27, "tensor": [[5.66, 0, 0], [0, 5.66, 0], [0, 0, 4.49]]}, {"site": "O1", "mean": -2.78, "tensor": [[-2.59, 0, 0], [0, -2.59, 0], [0, 0, -3.17]]}, {"site": "O2", "mean": -2.2, "tensor": [[-1.52, 0, 0], [0, -1.52, 0], [0, 0, -3.58]]}, {"site": "O3", "mean": -2.93, "tensor": [[-2.12, 0, 0], [0, -4.68, 0], [0, 0, -1.99]]}], "infrared_active_frequencies_cm-1": [34, 94, 125, 175, 204, 215, 305, 392, 520, 593, 780], "permittivity_that_each_adds": [7.53, 1.03, 2.43, 4.47, 0.6, 1.04, 5.87, 1.81, 0.0, 0.79, 0.21], "other_optical_frequencies_cm-1": [32, 73, 78, 136, 146, 205, 232, 252, 290, 291, 308, 389, 519, 594, 848], "highest_polar_longitudinal_frequency_cm-1": 845}, "ground_state": {"method": "r²SCAN", "program": "dft", "energy_above_hull_meV_per_atom": 83, "magnetic_order": "none"}, "notes_on_the_results": {"notes": ["Of the 25.8 that the ions add to the mean permittivity, 7.53 comes from the vibration at 34 cm⁻¹ (kinetic energy 70% Ag and 19% La), 5.87 from that at 305 cm⁻¹ (75% O and 24% Ti) and 4.47 from that at 175 cm⁻¹ (96% O). The polar vibrations' mean frequency, weighted by what each adds and taken over inverse squares, is 61 cm⁻¹.", "The lowest optical vibration's kinetic energy is 83% Ag, and the highest one's 73% O and 27% Ti.", "The structure's symmetry forbids piezoelectricity."]}, "run_times": {"this_property": ["r²SCAN DFPT Γ-point phonons, permittivity and Born charges with their ground state (14 atoms, 72 k-points, further k-points of its own for the field's response): 31 s on 16 vCPUs (AMD EPYC).", "r²SCAN DFPT Γ-point phonons with their ground state (14 atoms, 324 k-points): 68 s on 16 vCPUs (AMD EPYC).", "Together these used 26 vCPU-minutes."]}}